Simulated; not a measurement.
{"formula": "CuNb3O8", "space_group": "P2_1/c", "property": "point defect", "of": {"defect": "Dy on Cu's site"}, "method": {"name": "HSE06 supercell at one k-point, with the atoms held where r²SCAN left them after a search in PBEsol, and corrected for its size, with the 4f electrons of Dy held in the core, as many as Dy³⁺ has", "program": "VASP 6.6.1, with our DFT code for the band gap and the permittivities, our DFT code for the step to the valence-band top, and pydefect 0.10.1 for the correction", "known_error": "This sort of defect wasn't checked systematically, but donors' levels deeper than 0.1 eV were 0.3 eV from measured ones on average, and anion vacancies' 0.5 eV; any level at which the 4f shell of Dy gains or loses an electron is missing, and so is any charge that needs one. Any check of this hybrid's levels against measurement, here or in the notes, used r²SCAN's step from the supercell's highest filled level to the valence-band top. None was repeated with the hybrid's own step, which is used here. That step is calculated in our DFT code, and is taken to be the same in VASP."}, "notes": ["Charges from +2 to 0 were calculated, in a supercell of 96 atoms whose images lie 9.1 Å apart. There, at one mean-value k-point, away from Γ, VASP relaxed ten defect structures with PBEsol, and then, with r²SCAN, the best at each charge that the defect held. A relaxation stops, often at its first step in the second functional, once it is predicted to gain under 4 meV more in the first or 8 meV in the second, and that gain is counted. One that runs out of steps may have up to 50 meV left. The size correction (after Kumagai and Oba) uses a static permittivity of 28 to 54 by axis.", "The 4f electrons of Dy are held in the core, so any band edge, level or trapping that they would bring is left out.", "Only the nearest neighbours are listed, so longer bonds may be left out.", "The remaining notes are on the crystal's structure and ground state.", "r²SCAN binds monovalent Cu in oxides too weakly against divalent Cu and the metal, by about 0.1 eV for each Cu atom in our test against measurement. So it makes Cu₂O unstable against CuO and Cu, though the real one is stable.", "r²SCAN puts Cu's and Ag's filled d levels too high, so such a compound's gap is typically 0.8 to 1.5 eV too narrow, and can close."], "caution": "Some of these results are doubtful; see the notes after them.", "structure": {"cell": {"a": 7.523, "b": 5.047, "c": 15.314, "beta": 107.35}, "sites": [["Cu", "4e", 0.2409, 0.244, 0.0801], ["Nb", "4e", 0.0164, 0.7448, 0.1645], ["Nb", "4e", 0.2478, 0.7494, 0.4242], ["Nb", "4e", 0.4911, 0.2378, 0.3324], ["O", "4e", 0.0032, 0.0692, 0.0987], ["O", "4e", 0.0849, 0.581, 0.7844], ["O", "4e", 0.1475, 0.0734, 0.4527], ["O", "4e", 0.2349, 0.6025, 0.1549], ["O", "4e", 0.2782, 0.0781, 0.8452], ["O", "4e", 0.3507, 0.6028, 0.5387], ["O", "4e", 0.416, 0.0724, 0.2182], ["O", "4e", 0.4585, 0.5737, 0.8995]], "relaxed_in": "r²SCAN", "starting_structure": "a calculated one from the Materials Project"}, "values": {"host_band_gap_eV": 1.77, "stable_charges": [2, 1, 0], "further_charges_may_be_stable": true, "transition_levels": [{"charges": "+2/+1", "above_valence_band_eV": 1.31, "below_conduction_band_eV": 0.47}, {"charges": "+1/0", "above_valence_band_eV": null, "below_conduction_band_eV": null}]}, "ground_state": {"method": "r²SCAN", "program": "our DFT code", "energy_above_hull_meV_per_atom": 18, "magnetic_order": "none"}, "notes_on_the_results": {"notes": ["VASP then ran HSE06 on three of the defect's structures and on the perfect cell, with the atoms held. Those are the states that were stable in r²SCAN or might become so, and the hybrid hasn't tested any other charge. The valence-band top is the perfect cell's highest level, moved by HSE06's own step from its k-point to the true top, and the gap of 1.8 eV is HSE06's by our DFT code. The step from the perfect cell's highest filled level to the valence-band top is −0.06 eV, by two HSE06 runs in our DFT code on r²SCAN's structures: the perfect supercell at its one k-point, and the crystal's own cell on a k-mesh. Having only one k-point shifts that level, usually downwards through the exact exchange, and counting the step from it cancels that error. Here that level has come out above the true top, so the step is below zero.", "As the Fermi level rises through the gap, the defect's charge goes from +2 to +1, then 0. (+2/+1) lies 1.31 eV above the valence-band top and 0.47 eV below the conduction-band bottom. (+1/0) isn't settled: at a charge of 0, a further electron may well be held like the one before it, but this method can't show by how much. It isn't known whether the defect can turn negative.", "Counting from the valence-band top, the study from r²SCAN's energies, in the same gap, has (+2/+1) at 1.47 eV; (+1/0) not settled. That study's energy at a charge of +1 isn't plain r²SCAN's, whose self-interaction tends to spread a carrier. The trapped electron's energy is taken from its orbital, as calculated in the same structure without that carrier.", "At a charge of +2, it has 6 O at 2.14 to 2.35 Å, where Cu had 6 O at 2.08 to 2.37 Å. At a charge of +1, with one unpaired electron and 60% of the atoms' spin on one Nb, it has 6 O at 2.14 to 2.35 Å, where Cu had 6 O at 2.08 to 2.37 Å.", "At a charge of +1, HSE06 leaves a force of 0.8 eV/Å, net of any in the perfect cell, on an atom, so that state might gain up to some tenths of an eV by relaxing. With self-interaction taken out, the study in r²SCAN traps an electron 0.31 eV from the conduction-band bottom, at a charge of +1. Methods can differ by half an eV or more on such a carrier, even on one structure."]}, "run_times": {"this_property": ["Our DFT code, r²SCAN single point (48 atoms, 18 k-points): 26 s on 4 vCPUs (AMD EPYC).", "Our DFT code, HSE06 single point with band energies (48 atoms, 32 k-points, bands at 2 k-points): 9.2 min on 32 vCPUs (AMD EPYC).", "Our DFT code, r²SCAN single point with band energies (48 atoms, 36 k-points, bands at 4 k-points): 18 s on 16 vCPUs (AMD EPYC).", "Our DFT code, r²SCAN DFPT Γ-point phonons, permittivity and Born charges with their ground state (48 atoms, 48 k-points, further k-points of its own for the field's response): 11 min on 16 vCPUs (AMD EPYC).", "pydefect, finite-size charge corrections, 16 runs: 2 to 5 s each on 4 vCPUs, summing to 47 s.", "Our DFT code, HSE06 single point of the perfect supercell for the step to the valence-band top (96 atoms, 1 k-point): 34 s on 16 vCPUs (Intel Xeon).", "Our DFT code, HSE06 single point with band edges for the step to the valence-band top (48 atoms, 40 k-points): 2.0 min on 16 vCPUs (Intel Xeon).", "Its runs, timed or not, include those on the perfect crystal, and the semilocal search for the defect's structures."]}}